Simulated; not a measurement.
{"formula": "C6H8Cu2I2N2", "space_group": "P-1", "property": "refractive index and optical absorption", "method": {"name": "r²SCAN+rVV10 by independent particles, moved to HSE06's gap, without excitons, local fields, phonons or spin–orbit coupling", "program": "dft", "known_error": "In our tests on 54 crystals with direct gaps over 1.2 eV, it missed the refractive index measured below the gap by 3% on average, while Abbe numbers were about a quarter too high, and absorption near the edge was often only half the measured."}, "notes": ["Local fields would lower the index and the absorption most for light polarised perpendicular to its layers. In our tests on four layered semiconductors, that index less the one within the layers was 0.2 to 0.6 too high, so a large birefringence may be half the real one, and a small one many times too small or of the wrong sign. If p, d or f levels of I form a band edge, spin–orbit coupling mixes them, which can brighten a weak or forbidden transition, though not one that parity forbids, and can shrink the spread between polarisations.", "The onsets share the error of HSE06's gap. In our tests on 80 compounds of Cu or Ag, HSE06 missed the measured gap by 0.35 eV on average, and was usually too narrow.", "Coordinates of k are in the reciprocal axes of the conventional cell.", "The remaining notes are on the crystal's structure and ground state.", "Another structure of this formula may hold other molecules, as an isomer does, and then isn't a form of the same compound.", "r²SCAN binds monovalent Cu in halides too weakly against divalent Cu and the metal, by 0.3 to 0.5 eV for each Cu atom in our tests against measurement. So it makes the real CuCl, CuBr and CuI unstable, and halides with less Cu too stable.", "r²SCAN+rVV10 puts Cu's and Ag's filled d levels too high, so such a compound's gap is typically 0.6 to 1.1 eV too narrow, and can close."], "caution": "Some of these results are doubtful; see the notes after them.", "structure": {"cell": {"a": 7.36, "b": 7.482, "c": 9.715, "alpha": 97.41, "beta": 107.79, "gamma": 97.7}, "sites": [["N", "2i", 0.1279, 0.3323, 0.3112], ["N", "2i", 0.3568, 0.9414, 0.1733], ["H", "2i", 0.0553, 0.5346, 0.8306], ["H", "2i", 0.0353, 0.3073, 0.369], ["H", "2i", 0.0933, 0.9997, 0.7751], ["H", "2i", 0.1251, 0.386, 0.1066], ["H", "2i", 0.1976, 0.6806, 0.1199], ["H", "2i", 0.1962, 0.2224, 0.3107], ["H", "2i", 0.3387, 0.2541, 0.953], ["H", "2i", 0.5042, 0.2064, 0.2065], ["Cu", "2i", 0.3438, 0.5554, 0.435], ["Cu", "2i", 0.4917, 0.8998, 0.3788], ["C", "2i", 0.0195, 0.3491, 0.1615], ["C", "2i", 0.1256, 0.8169, 0.933], ["C", "2i", 0.1656, 0.9815, 0.8865], ["C", "2i", 0.2246, 0.8053, 0.0776], ["C", "2i", 0.302, 0.1245, 0.9857], ["C", "2i", 0.3951, 0.0992, 0.1269], ["I", "2i", 0.2008, 0.849, 0.4813], ["I", "2i", 0.3871, 0.4119, 0.686]], "relaxed_in": "r²SCAN+rVV10", "starting_structure": "a measured one from the Crystallography Open Database"}, "values": {"refractive_index_at_long_wavelengths": 1.96, "electronic_permittivity": 3.83, "refractive_index_at_589_nm": 2.02, "refractive_index_at_589_nm_by_polarisation": {"at 24° from a": 1.95, "at 50° from c": 2.04, "at 36° from b": 2.08}, "birefringence_at_long_wavelengths": 0.119, "birefringence_at_589_nm": 0.132, "abbe_number": 18, "onset_of_direct_absorption_at_1_per_μm_eV": 3.03, "onset_above_band_gap_eV": 0.07, "onset_of_direct_absorption_at_10_per_μm_eV": 4.06, "direct_absorption_at_589_nm_per_μm": 0, "efficiency_of_an_ideal_solar_cell_0.5_μm_thick_by_direct_absorption_percent": 3.6}, "ground_state": {"method": "r²SCAN+rVV10", "program": "dft", "energy_above_hull_meV_per_atom": 194, "magnetic_order": "none"}, "notes_on_the_results": {"notes": ["Every transition is moved up by 1.16 eV, which makes the least direct gap 3.01 eV, as in HSE06. The band gap in HSE06 is 2.97 eV, and without phonons nothing is absorbed between the two.", "The transition across r²SCAN+rVV10's least direct gap, at a point near k = (0.31, 0.12, 0.08), is weak: its Kane energy 2|p|²/m is 0.02 eV, as a mean over polarisations. The first transition at that point whose mean Kane energy is 1 eV or more lies 2.59 eV higher.", "Some polarisation reaches 1 per μm at 3.01 eV, and at 3.34 eV all of them do, a spread of 0.33 eV. The first polarisation lies at 31° from c and the last at 18° from a, 66° apart.", "Up to 10 eV, the mean ε₂, smoothed by 0.1 eV, has 5 peaks, of which the lowest in energy and the most prominent are 1.3 at 4.2 eV, 4.7 at 6.0 eV, 4.6 at 6.4 eV and 4.3 at 8.3 eV.", "Sunlight (AM1.5G) offers 2.1 mA/cm² above the band gap of 2.97 eV, of which a film 500 nm thick on a mirror, with no reflection at its front, absorbs 1.5. With only the radiative loss of a perfect absorber with that gap, a film's efficiency would be 3.6%.", "Spin–orbit coupling, which is left out, narrows the least direct gap by 0.07 eV, and may move the onsets by as much.", "The remaining notes are on the crystal's structure and ground state.", "Its volume ends 7% smaller than in the measured structure from which it began. The calculation leaves out thermal and zero-point expansion.", "Another structure of this formula, a measured one (COD 7217320) in space group Pcca, lies 11 meV per atom below the crystal."]}, "run_times": {"this_property": ["HSE06 single point with band energies (40 atoms, 18 k-points, bands at 9 k-points): 52 s on 16 vCPUs (AMD EPYC).", "r²SCAN+rVV10 single point with independent-particle optics (40 atoms, 45 k-points, 225 bands, k·p interpolation between the k-points): 40 s on 16 vCPUs (AMD EPYC).", "r²SCAN+rVV10 single point with independent-particle optics (40 atoms, 45 k-points, 1 k-point for the optics, 55 empty bands): 37 s on 16 vCPUs (AMD EPYC).", "Together these used 34 vCPU-minutes."]}}